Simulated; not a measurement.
{"formula": "BaAl4Se7", "space_group": "Pc", "property": "the band gap in LAK, TASK, mTASK or HLE17, semilocal stand-ins for a hybrid", "method": {"name": "a meta-GGA made for gaps, starting from the crystal as relaxed in r²SCAN+rVV10", "program": "VASP 6.6.1", "settings": {"functional": "LAK"}, "run_in": "LAK", "in_general": "Each meta-GGA is self-consistent on the ground state's structure and magnetic order, without spin–orbit coupling. Against measured gaps, our mean signed errors for s–p semiconductors and for insulators over 4.5 eV were: TASK +0.1 and −0.5 eV, mTASK +0.4 and +0.5, LAK −0.2 and −2.4, HLE17 −0.3 and −1.7, and r²SCAN −0.6 and −2.5. All were low for oxides with empty d shells, and TASK averaged −0.7 in oxides and fluorides. VASP gives the levels, and our own scripts find the band edges. Any check in GPAW calls Libxc through a wrapper of our own for LAK and HLE17, and makes some of its PAW files afresh."}, "structure": {"cell": {"a": 7.652, "b": 6.523, "c": 14.704, "beta": 121.17}, "sites": [["Ba", "2a", 0, 0.1444, 0], ["Al", "2a", 0.0739, 0.3452, 0.3184], ["Al", "2a", 0.3296, 0.1345, 0.8209], ["Al", "2a", 0.559, 0.338, 0.3051], ["Al", "2a", 0.5652, 0.4882, 0.0445], ["Se", "2a", 0.0025, -0.0003, 0.2673], ["Se", "2a", 0.2393, 0.394, 0.5025], ["Se", "2a", 0.2402, 0.4791, 0.739], ["Se", "2a", 0.4703, 0.0125, 0.2253], ["Se", "2a", 0.5596, 0.1358, 0.0061], ["Se", "2a", 0.7481, 0.4745, 0.7401], ["Se", "2a", 0.7788, 0.3522, 0.4913]], "relaxed_in": "r²SCAN+rVV10", "starting_structure": "a measured one from the Crystallography Open Database"}, "values": {"band_gap_in_LAK_in_eV": 3.19, "excess_of_the_least_direct_gap_over_the_band_gap_in_LAK_in_eV": 0}, "notes_on_the_results": {"notes": ["Band gap in LAK, by VASP, on the structure that r²SCAN+rVV10 gave: 3.19 eV, direct, at the zone-boundary point k = (0, 0.5, 0). Here k is in the reciprocal axes of the conventional cell.", "Band gap in r²SCAN+rVV10 itself, by our DFT code in the ground state: 2.89 eV, direct, at the zone-boundary point k = (0, 0.5, 0)."]}, "run_times": {"this_calculation": ["VASP, LAK ground state and band-edge search (24 atoms, 18 k-points): 14 min on 16 vCPUs (AMD EPYC)."]}}